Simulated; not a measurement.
{"formula": "TiAs2O7", "space_group": "C2/c", "property": "Seebeck coefficient against doping and temperature", "of": {"carriers": "electrons"}, "method": {"name": "Boltzmann equation at a constant relaxation time, on HSE06's bands with spin–orbit coupling, as our own script fitted them to its levels and r²SCAN's", "program": "The DFT code and BoltzTraP2 26.3.1", "known_error": "In our only tests with gaps over 1 eV in r²SCAN, on three oxides and TiCoSb, whose gaps reach 2.2 eV, it fell short of all 14 measured coefficients, typically by a third. Our checks add no k-points between the lines that a note describes, so a value can occasionally be off by several times what they show, above all where many bands cross near an edge, as in a supercell."}, "notes": ["Each mass is that of one parabolic band with as many electrons and the same conductivity or Seebeck coefficient.", "The values without an axis are for grains of all orientations side by side. In so low a symmetry the axes are the conductivity's principal ones, which are found anew at each doping and temperature.", "While one sign of carrier conducts, the coefficient depends on how the relaxation time changes with energy, and not on its length. The second set of values has scattering in proportion to the density of states, which in doped crystals missed measurements by more, nearly always falling short, and sometimes had the wrong sign.", "Doping only moves the Fermi level in the static crystal's bands, which is crude at 10²¹ per cm³. Phonon drag and polarons are left out, and whether the crystal can be so doped or so heated isn't calculated.", "The remaining notes are on the crystal's structure and ground state.", "In a wide-gap oxide of Ti, V, Nb, Ta, Mo or W, the gap in r²SCAN is typically 0 to 15% below the measured edge of absorption, by our tests."], "caution": "Some of these results are doubtful; see the notes after them.", "structure": {"cell": {"a": 6.903, "b": 7.973, "c": 9.459, "beta": 103.96}, "sites": [["Ti", "4a", 0, 0, 0], ["As", "8f", 0.1945, 0.3664, 0.1988], ["O", "4e", 0, 0.4716, 0.25], ["O", "8f", 0.1059, 0.1817, 0.13], ["O", "8f", 0.1296, 0.1607, 0.6466], ["O", "8f", 0.2408, 0.0086, 0.9228]], "relaxed_in": "r²SCAN", "starting_structure": "a measured one from the Crystallography Open Database"}, "values": {"net_doping_per_cm3": [1e+18, 1e+19, 1e+20, 1e+21], "seebeck_coefficient_microvolt_per_K": {"300 K": [-577, -382, -209, -86], "600 K": [-714, -516, -322, -152], "900 K": [-776, -578, -381, -192]}, "seebeck_coefficient_with_scattering_by_density_of_states_microvolt_per_K": {"300 K": [-478, -282, -105, -10], "600 K": [-603, -405, -213, -53], "900 K": [-680, -482, -286, -103]}, "seebeck_coefficient_by_axis_microvolt_per_K": {"best conducting": {"300 K": [-578, -383, -211, -94], "600 K": [-720, -522, -328, -157], "900 K": [-781, -583, -386, -197]}, "second": {"300 K": [-581, -386, -212, -71], "600 K": [-707, -509, -315, -142], "900 K": [-769, -571, -374, -186]}, "third": {"300 K": [-571, -376, -202, -80], "600 K": [-706, -508, -315, -146], "900 K": [-770, -572, -375, -188]}}, "conductivity_over_relaxation_time_1e18_per_ohm_m_s": {"300 K": [0.019, 0.19, 1.8, 13], "600 K": [0.012, 0.12, 1.2, 9.4], "900 K": [0.0081, 0.08, 0.79, 6.8]}, "conductivity_over_relaxation_time_by_axis_1e18_per_ohm_m_s": {"best conducting": {"300 K": [0.031, 0.31, 2.9, 22], "600 K": [0.021, 0.21, 2.0, 16], "900 K": [0.014, 0.14, 1.4, 12]}, "second": {"300 K": [0.014, 0.14, 1.4, 9.4], "600 K": [0.0091, 0.09, 0.87, 6.6], "900 K": [0.0057, 0.057, 0.56, 4.7]}, "third": {"300 K": [0.012, 0.12, 1.1, 7.5], "600 K": [0.0074, 0.074, 0.71, 5.4], "900 K": [0.0047, 0.047, 0.46, 3.9]}}, "fermi_level_above_the_conduction_band_bottom_eV": {"300 K": [-0.1, -0.04, 0.03, 0.13], "600 K": [-0.29, -0.17, -0.05, 0.09], "900 K": [-0.51, -0.34, -0.16, 0.04]}, "conductivity_mass_in_electron_masses": {"300 K": [1.5, 1.5, 1.6, 2.2], "600 K": [2.3, 2.3, 2.4, 3.0], "900 K": [3.5, 3.5, 3.6, 4.2]}, "seebeck_mass_in_electron_masses": {"300 K": [1.9, 1.9, 2.2, 3.0], "600 K": [2.8, 2.8, 2.8, 3.1], "900 K": [3.0, 3.0, 3.0, 3.0]}, "highest_power_factor_over_relaxation_time_1e10_W_per_m_K2_s": {"300 K": 11, "600 K": 22, "900 K": 25}, "doping_at_that_power_factor_per_cm3": {"300 K": 5e+20, "600 K": 8e+20, "900 K": 1e+21}, "seebeck_coefficient_at_that_power_factor_microvolt_per_K": {"300 K": -123, "600 K": -164, "900 K": -192}, "gap_of_these_bands_eV": 4.58}, "ground_state": {"method": "r²SCAN", "program": "dft", "energy_above_hull_meV_per_atom": 0, "magnetic_order": "none"}, "notes_on_the_results": {"notes": ["The bands are r²SCAN's, corrected by a fit to HSE06's own levels at 38 k-points. Near the edges the fit misses a point that is left out of it by about 3 meV, on average.", "The bands have a gap of 4.58 eV, against a gap of 3.28 eV in r²SCAN with spin–orbit coupling.", "Within 0.3 eV of their bottom, the conduction bands have minima at the zone-boundary point k = (0, 1, 0) (one valley), at the zone-boundary point k = (0.5, 0.5, 0) (2 valleys, 0.07 eV higher), at the zone-boundary point k = (0.5, 0.5, 0) (2 valleys, 0.20 eV higher), at a point near k = (0.64, 0, 0.04) (2 valleys, 0.23 eV higher) and further off at other points. Here k is in the reciprocal axes of the conventional cell. Valleys with a barrier of under 15 meV between them count as one. Where two bands cross, the interpolation can make the crossing look like a valley.", "The sums count the calculated bands' states within 1.2 eV of the band edges, with BoltzTraP2's limit on the Fermi function's argument (fd._FD_XMAX) set to 60. For the second set, our script finds the mean squared velocity at each energy in bins of 0.005 meV, on up to eight randomly shifted k-meshes.", "BoltzTraP2 interpolated the bands from 572 k-points that symmetry leaves distinct, and misses further points near the edges by about 1 meV. The crystal's lattice planes lie up to 9.2 Å apart, so each k-point near a band edge was put on a line of 12 across the zone, at right angles to those planes. As a check, the sums were repeated with lines of half as many, and with a Fourier series that is smoother from one line to the next, each time with other random shifts. That changes the given tables of Seebeck coefficients and conductivities by 1% or less, with a coefficient's size taken as at least 86 μV/K and at most 500.", "The highest power factor is sought among the dopings of 10¹⁷ to 10²¹ per cm³ that give the coefficient the carriers' own sign, and leave the Fermi level within 0.5 eV of the gap. At 900 K it is still rising at one of those limits."]}, "run_times": {"this_property": ["r²SCAN+SOC single point with band energies, 10 runs (20 atoms, 45 k-points): from 12 s (bands at 8 k-points) to 3.8 min (bands at 82 k-points) on 16 vCPUs, summing to 12 min.", "Gaussian-process model of a hybrid's correction to the bands, 3 runs: 1 to 2 s each on 4 vCPUs (AMD EPYC), summing to 5 s.", "HSE06+SOC single point with band energies, 3 runs (20 atoms, 18 k-points, light settings): from 92 s (bands at 9 k-points) to 98 s (bands at 12 k-points) on 32 vCPUs (AMD EPYC), summing to 4.7 min.", "BoltzTraP2, band interpolation and Boltzmann transport, 3 runs (20 atoms, 20 bands): from 21 s to 23 s (both of those: 572 irreducible k-points) on 4 vCPUs, summing to 66 s.", "BoltzTraP2, band interpolation and search for valleys (20 atoms, 20 bands, 169 irreducible k-points): 2 s on 4 vCPUs (Intel Xeon).", "Together these used 5.7 vCPU-hours."]}}